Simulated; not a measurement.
{"material": "amorphous Al₃₉Ba₂₅Zr₂₀Si₁₆ oxide", "nominal_atomic_percent": {"Al": 15.26, "Ba": 9.78, "O": 60.86, "Si": 6.26, "Zr": 7.83}, "how_its_cells_were_made": "The learned potential PET-MAD-S 1.6 cooled 6 melts of about 100 atoms (starting temperature 3400 to 4300 K) at 75 to 94 K/ps, with its pressure corrected to DFT's, to 45% of their starting temperature, and then to 300 K in a few ps. VASP, in r²SCAN+rVV10 without spin, then relaxed each glass's atoms and volume at 0 K. Springs kept the hot anions from pairing. So fast a quench leaves more disorder than a real glass has, and the composition may really crystallise or unmix.", "cell": "Number 2 of 6. One cell's values scatter about the glass's.", "atoms_in_the_cell": {"Al": 14, "Ba": 10, "O": 59, "Si": 6, "Zr": 8}, "structure": {"method": "A learned potential's quench, last relaxed in r²SCAN+rVV10 by our DFT code.", "cubic_cell_side_angstrom": 11.211, "positions_angstrom": {"Al": [[3.47, 7.4, 2.05], [9.39, 5.05, 8.41], [6.96, 3.21, 8.25], [9.25, 9.87, 10.02], [4.21, 9.94, 6.74], [6.91, 8.77, 5.45], [6.36, 1.11, 5.75], [8.72, 7.35, 0.72], [0.35, 10.44, 2.13], [8.87, 2.64, 10.28], [8.86, 0.68, 1.26], [7.32, 5.54, 10.04], [4.44, 1.65, 7.73], [5.03, 8.07, 10.6]], "Ba": [[9.63, 4.2, 2.14], [3.02, 1.37, 4.69], [0.79, 0.73, 7.61], [6.01, 10.16, 2.55], [10.26, 7.59, 3.7], [3.22, 10.62, 10.96], [10.55, 8.05, 7.22], [2.3, 4.67, 8.44], [4.13, 6.66, 5.44], [5.19, 3.25, 0.47]], "O": [[4.84, 0.35, 6.58], [6.13, 7.94, 4.08], [7.58, 5.95, 0.56], [1.56, 1.01, 10.44], [9.29, 3.54, 4.83], [2.98, 9.78, 8.02], [2.82, 7.14, 7.6], [5.9, 2.46, 7.11], [5.95, 4.66, 5.11], [8.38, 6.51, 8.83], [9.74, 6.07, 5.83], [7.66, 8.15, 1.84], [4.8, 1.1, 9.33], [3.29, 4.68, 10.89], [10.39, 0.89, 5.13], [8.28, 10.84, 11.13], [10.74, 0.54, 1.05], [10.55, 2.75, 6.86], [8.14, 1.38, 5.94], [5.64, 8.91, 6.87], [3.41, 8.11, 10.01], [5.73, 2.04, 4.35], [9.61, 8.31, 10.71], [5.6, 0.54, 0.56], [0.87, 8.99, 5.26], [8.47, 2.29, 0.72], [2.85, 2.17, 7.33], [10.69, 10.78, 9.73], [10.49, 2.11, 10.03], [7.64, 1.86, 9.26], [7.21, 7.1, 6.46], [1.93, 5.07, 5.66], [0.14, 5.33, 3.82], [1.46, 4.17, 1.56], [3.88, 3.63, 3.66], [5.85, 9.47, 9.82], [2.14, 6.69, 1.15], [6.26, 4.24, 9.48], [4.5, 6.17, 2.72], [1.76, 10.62, 3.24], [1.01, 8.34, 9.23], [2.66, 8.11, 3.43], [0.86, 5.66, 10.54], [0.94, 9.29, 0.95], [8.34, 9.48, 8.56], [1.05, 2.92, 4.35], [4.67, 8.3, 1.09], [6.31, 4.13, 2.6], [6.06, 6.91, 9.8], [6.77, 10.63, 5.02], [8.11, 5.9, 3.63], [10.27, 6.72, 1.26], [3.39, 9.85, 5.19], [8.15, 4.21, 7.37], [11.02, 5.25, 7.82], [8.12, 0.45, 2.79], [8.89, 4.35, 9.96], [10.19, 10.06, 3.08], [8.71, 9.05, 5.36]], "Si": [[0.01, 0.83, 10.66], [5.51, 3.61, 3.92], [2.09, 9.36, 4.31], [9.55, 2.19, 5.71], [2.54, 8.29, 8.65], [1.98, 5.19, 0.42]], "Zr": [[6.45, 0.21, 10.09], [8.92, 10.87, 4.46], [7.89, 5.35, 5.57], [0.42, 7.61, 11.18], [1.91, 4.41, 3.57], [11.17, 4.57, 5.77], [6.53, 6.52, 2.58], [6.98, 8.05, 8.33]]}}, "density": {"method": "The volume that VASP's r²SCAN+rVV10 gave after the learned potential's quench.", "known_error": "It was 4% from the measured density (root mean square) in 45 oxide glasses and dense films.", "g_per_cm3": 4.23}, "thermal_conductivity": {"method": "Calculated by the harmonic theory of Allen and Feldman, in r²SCAN+rVV10 without spin, by our plane-wave PAW DFT code. That relaxed the cell's atoms again at its volume, to 0.003 eV/Å, and found its force constants by perturbation theory, at 500 eV and Γ. They were interpolated to 4×4×4 wavevectors, with the long-ranged forces of the Born charges. A mode's diffusivity sums its couplings to the others by the heat flux, and we gave that sum's delta function a Gaussian's standard deviation of 1.2 meV, which is four spacings of the lower half of the modes. The modes have Bose–Einstein statistics, and the structure is frozen at every temperature. Anharmonicity, the long free paths of sound waves, any electrons' heat and a film's interfaces are left out.", "known_error": "It usually reads low, and it failed its check on films. For about 55 bulk oxide glasses at room temperature, it gave a median 0.8 of the measured value, and 0.65 to 1.1 for eight in ten. About a quarter of those were measured as diffusivities, which we multiplied by our own heat capacities. For 19 oxide and nitride films the median was 0.8 too, but that range was 0.5 to 1.6, and it predicted the changes between one laboratory's films no better than assuming none. In–Zn and In–Ga–Zn oxides read 0.45 to 0.75, and no oxide of Hf or Zr could be checked. Other temperatures are nearly unchecked, and the cold values can be much lower still, as Si₃N₄'s was at 100 K.", "at_300_k_w_per_m_k": 0.641, "along_x_y_and_z_at_300_k_w_per_m_k": [0.602, 0.642, 0.678], "by_temperature_w_per_m_k": {"100 K": 0.327, "150 K": 0.446, "200 K": 0.533, "250 K": 0.595, "300 K": 0.641, "400 K": 0.699, "500 K": 0.733, "600 K": 0.754}}, "dielectric_response": {"method": "Perturbation theory in r²SCAN+rVV10 by our DFT code, on a shifted 2×2×2 mesh, with the ions' part from the harmonic modes at Γ. One soft mode can dominate that part in a cell.", "known_error": "These weren't themselves checked against measurements. In 356 oxide cells both constants were a median 2% above those of a method in VASP, whose static constant erred by about 25% against measured oxides. That one was 1.6 to 1.8 times too high for five of nine films with much La or Zr, and only 0.4 to 0.6 of the four highest measured constants, those of Nb₂O₅, SrTa₂O₆, LaLuO₃ and a bismuth borate.", "electronic_dielectric_constant": 3.15, "static_dielectric_constant": 11.0, "mean_born_charges_e": {"Al": 2.72, "Ba": 2.68, "O": -2.01, "Si": 3.1, "Zr": 4.41}}, "run_times": ["r²SCAN+rVV10 relaxation, perturbation theory with a field and Allen–Feldman sums in our DFT code (97 atoms): 498 s on 16 vCPUs (AMD EPYC)."]}